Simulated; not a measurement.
{"material": "Cu(001) on B-ended TaB₂(0001) (aluminium diboride structure)", "family": "metal films on borides", "design": {"metal": "Cu(001)", "substrate": "TaB2(0001):B"}, "interface": "Cu(001) on B-ended TaB₂(0001) (aluminium diboride structure)", "metal_structure": "fcc", "model": "A clean film on a clean face, at 0 K. It is strained to a common cell with at least six of its atoms to a layer, and never to a smaller one or a multiple of that, even where the two lattices match, so it usually meets the face at many different sites. The work of adhesion is the work to part them, or twice the metal's surface energy if that is less. The contact angle follows from it by the Young–Dupré equation.", "method": "r²SCAN+rVV10 with PAW at 450 eV, in the DFT code. The learned potential PET-MAD searched for the face's reconstruction and the film's placing, and DFT relaxed the lowest that it found, with the ceramic's lower half held and the film's outer layers rigid. There is no dipole correction. Each material's crystal and surface energy, and an insulator's band edges, were calculated once beforehand, and aren't among this design's timed runs.", "check_against_measurements": {"summary": "The work of adhesion was compared with published wetting, mostly read at second hand (Samsonov 1973, Passerone 2006 and 2007, and others). Nearly all is of liquid drops, whose works were divided by 0.78, the median ratio of the liquids' measured tensions to the calculated surface energies. On 18 pairs, changes were 1.21 J/m² off, against 1.36 for predicting none. All 18 were calculated to wet fully, though 13 were measured at over 90°, perhaps on oxidised faces. Each value is then twice the metal's surface energy, whatever the substrate. With one disputed pair, Cu on TiB₂, the method is no better than predicting no change. The height is unchecked. Those pairs are all on TiB₂, ZrB₂ and HfB₂, so the other borides are unchecked, as are films of Sb, Bi and compounds.", "properties": {"work of adhesion": {"bar": "missed, with an error in a change of 1.21 J/m² where at most 0.45 was allowed, and 55% of signs right where 80% were needed", "least_change_taken_as_resolved": "1.3 J/m²"}}}, "work_of_adhesion_J_per_m2": 3.34, "work_to_part_J_per_m2": 3.34, "work_to_part_before_sides_relax_J_per_m2": 3.42, "work_to_part_by_PET_MAD_J_per_m2": 2.74, "given_back_as_sides_relax_J_per_m2": {"film": 0.03, "ceramic": 0.05}, "contact_angle_degrees": 49, "metal_surface_energy_J_per_m2": 2.02, "ceramic_surface_energy_mean_of_both_faces_J_per_m2": 2.98, "first_layer_above_highest_ceramic_atom_angstrom": 1.89, "first_layer_to_nearest_ceramic_atom": {"Cu–B": {"least_angstrom": 2.06, "mean_angstrom": 2.09, "film_atoms": 10, "film_atoms_near_the_least": 10, "near_means_within_angstrom": 0.35}, "Cu–Ta": {"least_angstrom": 3.83, "mean_angstrom": 3.89, "film_atoms": 10, "film_atoms_near_the_least": 10, "near_means_within_angstrom": 0.35}}, "in_the_top_angstrom_of_a_cell_of_the_bare_face": "2 B", "area_angstrom2": 66.0, "film_principal_strains": [0.0615, -0.0194], "angle_as_laid_between_film_shortest_in_plane_bond_and_face_shortest_repeat_degrees": 0.0, "k_mesh": [5, 2, 1], "structure_relaxed_by_PET_MAD": {"cell_angstrom": [[4.629, 2.673, 0.0], [-6.172, 10.691, 0.0], [0.0, 0.0, 26.424]], "elements": ["B", "B", "B", "B", "B", "B", "B", "B", "B", "B", "B", "B", "B", "B", "B", "B", "Ta", "Ta", "Ta", "Ta", "Ta", "Ta", "Ta", "Ta", "B", "B", "B", "B", "B", "B", "B", "B", "B", "B", "B", "B", "B", "B", "B", "B", "Ta", "Ta", "Ta", "Ta", "Ta", "Ta", "Ta", "Ta", "B", "B", "B", "B", "B", "B", "B", "B", "B", "B", "B", "B", "B", "B", "B", "B", "Ta", "Ta", "Ta", "Ta", "Ta", "Ta", "Ta", "Ta", "Cu", "Cu", "Cu", "Cu", "Cu", "Cu", "Cu", "Cu", "Cu", "Cu", "Cu", "Cu", "Cu", "Cu", "Cu", "Cu", "Cu", "Cu", "Cu", "Cu", "Cu", "Cu", "Cu", "Cu", "Cu", "Cu", "Cu", "Cu", "Cu", "Cu", "Cu", "Cu", "Cu", "Cu", "Cu", "Cu", "Cu", "Cu", "Cu", "Cu"], "positions_angstrom": [[-0.02, 8.907, 13.702], [-3.076, 8.912, 13.58], [1.549, 6.241, 13.602], [-1.542, 6.226, 13.653], [3.096, 3.562, 13.603], [-0.02, 3.55, 13.725], [-1.554, 11.562, 13.704], [1.537, 0.893, 13.651], [-3.076, 7.139, 13.706], [-1.557, 9.79, 13.584], [-1.553, 4.448, 13.606], [0.002, 7.123, 13.657], [-0.009, 1.774, 13.607], [1.563, 4.464, 13.728], [-4.612, 9.8, 13.709], [3.086, 1.782, 13.656], [-4.631, 8.019, 12.008], [-3.09, 10.696, 11.984], [-3.09, 5.351, 11.996], [-1.542, 8.015, 11.983], [-1.544, 2.673, 11.978], [-0.0, 5.344, 12.006], [0.001, -0.004, 11.996], [1.541, 2.675, 12.007], [-0.002, 8.912, 10.332], [-3.088, 8.91, 10.329], [1.541, 6.239, 10.33], [-1.543, 6.235, 10.331], [3.086, 3.563, 10.33], [-0.0, 3.565, 10.334], [-1.543, 11.582, 10.332], [1.54, 0.894, 10.331], [-3.088, 7.129, 10.332], [-1.543, 9.801, 10.329], [-1.544, 4.457, 10.33], [0.001, 7.126, 10.331], [0.001, 1.781, 10.33], [1.542, 4.455, 10.333], [-4.629, 9.799, 10.332], [3.084, 1.785, 10.331], [-4.629, 8.018, 8.665], [-3.086, 10.691, 8.665], [-3.086, 5.346, 8.665], [-1.543, 8.018, 8.665], [-1.543, 2.673, 8.665], [0.0, 5.346, 8.665], [0.0, 0.0, 8.665], [1.543, 2.673, 8.665], [-0.001, 8.909, 7.003], [-3.087, 8.909, 7.003], [1.542, 6.236, 7.003], [-1.544, 6.236, 7.003], [3.085, 3.563, 7.003], [-0.001, 3.563, 7.003], [-1.544, 11.582, 7.003], [1.542, 0.89, 7.003], [-3.086, 7.128, 7.002], [-1.542, 9.801, 7.002], [-1.542, 4.455, 7.002], [0.001, 7.128, 7.002], [0.001, 1.782, 7.002], [1.544, 4.455, 7.002], [-4.629, 9.801, 7.002], [3.087, 1.782, 7.002], [-0.0, 10.691, 5.5], [-3.086, 10.691, 5.5], [1.543, 8.018, 5.5], [-1.543, 8.018, 5.5], [3.086, 5.345, 5.5], [-0.0, 5.345, 5.5], [4.629, 2.673, 5.5], [1.543, 2.673, 5.5], [-4.823, 16.458, 15.609], [-3.595, 14.329, 15.61], [-2.352, 12.188, 15.624], [-1.118, 10.051, 15.585], [-6.056, 18.604, 15.625], [-2.511, 17.795, 15.604], [-1.28, 15.663, 15.605], [-0.035, 13.524, 15.627], [1.197, 11.388, 15.597], [-3.742, 19.943, 15.627], [-4.282, 18.197, 17.379], [-3.051, 16.062, 17.388], [-1.818, 13.928, 17.379], [-0.579, 11.783, 17.374], [0.652, 9.652, 17.374], [-6.599, 16.863, 17.377], [-5.368, 14.725, 17.374], [-4.131, 12.589, 17.377], [-2.89, 10.446, 17.383], [-1.661, 8.318, 17.382], [-4.824, 16.465, 19.144], [-3.59, 14.326, 19.144], [-2.355, 12.188, 19.144], [-1.121, 10.05, 19.144], [-6.059, 18.603, 19.144], [-2.51, 17.801, 19.144], [-1.275, 15.663, 19.144], [-0.04, 13.525, 19.144], [1.194, 11.386, 19.144], [-3.744, 19.939, 19.144], [-4.284, 18.202, 20.924], [-3.05, 16.064, 20.924], [-1.815, 13.926, 20.924], [-0.581, 11.787, 20.924], [0.654, 9.649, 20.924], [-6.599, 16.866, 20.924], [-5.364, 14.727, 20.924], [-4.13, 12.589, 20.924], [-2.895, 10.451, 20.924], [-1.661, 8.313, 20.924]]}, "structure_relaxed_by_DFT": {"cell_angstrom": [[4.629, 2.673, 0.0], [-6.172, 10.691, 0.0], [0.0, 0.0, 26.424]], "elements": ["B", "B", "B", "B", "B", "B", "B", "B", "B", "B", "B", "B", "B", "B", "B", "B", "Ta", "Ta", "Ta", "Ta", "Ta", "Ta", "Ta", "Ta", "B", "B", "B", "B", "B", "B", "B", "B", "B", "B", "B", "B", "B", "B", "B", "B", "Ta", "Ta", "Ta", "Ta", "Ta", "Ta", "Ta", "Ta", "B", "B", "B", "B", "B", "B", "B", "B", "B", "B", "B", "B", "B", "B", "B", "B", "Ta", "Ta", "Ta", "Ta", "Ta", "Ta", "Ta", "Ta", "Cu", "Cu", "Cu", "Cu", "Cu", "Cu", "Cu", "Cu", "Cu", "Cu", "Cu", "Cu", "Cu", "Cu", "Cu", "Cu", "Cu", "Cu", "Cu", "Cu", "Cu", "Cu", "Cu", "Cu", "Cu", "Cu", "Cu", "Cu", "Cu", "Cu", "Cu", "Cu", "Cu", "Cu", "Cu", "Cu", "Cu", "Cu", "Cu", "Cu"], "positions_angstrom": [[-0.011, 8.907, 13.656], [-3.074, 8.916, 13.542], [1.552, 6.24, 13.562], [-1.543, 6.236, 13.607], [3.094, 3.569, 13.563], [-0.014, 3.556, 13.68], [-1.55, 11.572, 13.657], [1.544, 0.89, 13.605], [-3.075, 7.138, 13.659], [-1.553, 9.794, 13.545], [-1.549, 4.45, 13.565], [0.003, 7.129, 13.61], [-0.006, 1.779, 13.566], [1.561, 4.465, 13.684], [-4.614, 9.804, 13.66], [3.089, 1.783, 13.608], [-4.627, 8.019, 11.961], [-3.083, 10.691, 11.931], [-3.083, 5.343, 11.945], [-1.542, 8.02, 11.932], [-1.541, 2.674, 11.927], [0.0, 5.349, 11.958], [0.0, 0.004, 11.945], [1.547, 2.67, 11.958], [0.001, 8.911, 10.321], [-3.086, 8.909, 10.31], [1.542, 6.238, 10.313], [-1.541, 6.234, 10.317], [3.087, 3.562, 10.313], [0.002, 3.564, 10.324], [-1.541, 11.581, 10.321], [1.542, 0.893, 10.317], [-3.086, 7.128, 10.321], [-1.542, 9.801, 10.31], [-1.542, 4.456, 10.313], [0.002, 7.126, 10.317], [0.002, 1.781, 10.313], [1.543, 4.454, 10.324], [-4.628, 9.799, 10.321], [3.086, 1.784, 10.317], [-4.629, 8.018, 8.665], [-3.086, 10.691, 8.665], [-3.086, 5.346, 8.665], [-1.543, 8.018, 8.665], [-1.543, 2.673, 8.665], [0.0, 5.346, 8.665], [0.0, 0.0, 8.665], [1.543, 2.673, 8.665], [-0.001, 8.909, 7.003], [-3.087, 8.909, 7.003], [1.542, 6.236, 7.003], [-1.544, 6.236, 7.003], [3.085, 3.563, 7.003], [-0.001, 3.563, 7.003], [-1.544, 11.582, 7.003], [1.542, 0.89, 7.003], [-3.086, 7.128, 7.002], [-1.542, 9.801, 7.002], [-1.542, 4.455, 7.002], [0.001, 7.128, 7.002], [0.001, 1.782, 7.002], [1.544, 4.455, 7.002], [-4.629, 9.801, 7.002], [3.087, 1.782, 7.002], [-0.0, 10.691, 5.5], [-3.086, 10.691, 5.5], [1.543, 8.018, 5.5], [-1.543, 8.018, 5.5], [3.086, 5.345, 5.5], [-0.0, 5.345, 5.5], [4.629, 2.673, 5.5], [1.543, 2.673, 5.5], [-4.819, 16.461, 15.568], [-3.59, 14.332, 15.568], [-2.377, 12.171, 15.58], [-1.154, 10.03, 15.552], [-6.084, 18.592, 15.58], [-2.538, 17.777, 15.564], [-1.31, 15.65, 15.565], [-0.047, 13.518, 15.581], [1.195, 11.387, 15.556], [-3.753, 19.936, 15.581], [-4.295, 18.192, 17.318], [-3.061, 16.056, 17.334], [-1.829, 13.92, 17.318], [-0.592, 11.776, 17.307], [0.639, 9.644, 17.307], [-6.61, 16.856, 17.312], [-5.377, 14.72, 17.306], [-4.143, 12.583, 17.312], [-2.905, 10.438, 17.327], [-1.676, 8.309, 17.327], [-4.834, 16.458, 19.045], [-3.599, 14.32, 19.045], [-2.365, 12.182, 19.045], [-1.13, 10.044, 19.045], [-6.068, 18.596, 19.045], [-2.519, 17.795, 19.045], [-1.285, 15.656, 19.045], [-0.05, 13.518, 19.045], [1.184, 11.38, 19.045], [-3.754, 19.933, 19.045], [-4.294, 18.196, 20.825], [-3.059, 16.058, 20.825], [-1.825, 13.919, 20.825], [-0.59, 11.781, 20.825], [0.644, 9.643, 20.825], [-6.608, 16.859, 20.825], [-5.374, 14.721, 20.825], [-4.14, 12.583, 20.825], [-2.905, 10.445, 20.825], [-1.67, 8.306, 20.825]]}, "run_times": ["search of a film's placings with PET-MAD (112 atoms): 70 s on 16 vCPUs (AMD EPYC).", "r²SCAN+rVV10 relaxation of a slab, 5 runs (40 to 112 atoms): 41 to 161 s each on 16 vCPUs (AMD EPYC, Intel Xeon)."]}